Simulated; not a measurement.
{"material": "amorphous SiO₂/largely crystalline HfO₂ with an oxide layer of 75% Li and 25% Th", "family": "dipole layers between amorphous silica and largely crystalline hafnia", "design": {"dopant": "Th", "codopant": "Li", "share": 75}, "added_cations_1e14_per_cm2": {"Li": 5.44, "Th": 1.81}, "method": "Learned potentials made this structure. NEP89 quenched the two films, and PET-MAD relaxed them, and then, with every mass set to 25 u, melted the middle of the stack at 5000 K, held it at 3200 K for 4.5 ps, cooled it to 1400 K in 9 ps and then to 100 K, and relaxed it. r²SCAN at 500 eV (PAW, Γ point, dipole correction) then relaxed it for up to 12 steps, towards 0.12 eV/Å. Atoms tagged 0 stayed where the potentials put them, and those tagged 2 moved as one body. The undoped stacks' and crystalline oxides' values were calculated beforehand in the DFT code, with the same PAW files. A threshold shift is the vacuum step of a blank, which is the same stack with a layer of HfO₂, less this stack's.", "check_against_measurements": "This method missed its check: for six elements, differences between mean shifts were 0.32 V off, where 0.25 was allowed and predicting no change gives 0.44. That supports a large change's direction, and not its size. The other quantities are unchecked. No measured shift was compared for Li. No measured shift was compared for Th.", "limits": "There is no silicon channel, gate metal or fixed charge, and the layer was put at the interface by hand. The potentials have no explicit long-range electrostatics. PET-MAD's energies favour large dipoles more than r²SCAN's do, so it probably exaggerates differences between layers. The slab's free faces can set its gap. The melt's height is fixed by an assumed volume for each oxide, which the added thickness mostly repeats.", "note": "This is one small glass. Its step scatters from glass to glass by 0.6 to 1.2 V, depending on the layer, so only the mean of many is a prediction. A state's shares are as the DFT code divides it among the atoms, and another division would give other shares.", "zero_of_the_shifts": "The blank only adds HfO₂ to HfO₂, which should shift nothing, yet its vacuum step lies 0.26 ± 0.05 V from that of the stack with no layer, for an unknown cause. So the zero of these shifts is unsure by about that much, and those from the blank were mostly more negative than the measured ones.", "threshold_shift_of_all_cells_V": {"mean": -0.895, "standard_error": 0.072, "cells": 128, "mean_from_the_stack_with_no_layer": -0.631}, "r2SCAN": {"vacuum_step_hafnia_less_silica_eV": -0.342, "slab_gap_eV": 4.235, "highest_filled_state_shares": {"Si": 0.02, "O": 0.95, "Hf": 0.02, "Li": 0.0, "Th": 0.02}, "lowest_empty_state_shares": {"Si": 0.0, "O": 0.39, "Hf": 0.61, "Li": 0.0, "Th": 0.0}, "threshold_shift_V": -1.963, "largest_force_left_eV_per_angstrom": 0.104, "dopants": {"Li": {"effective_coordination_number": 2.67, "oxygen_bond_angstrom": 1.915, "share_of_its_oxygens_on_Si": 0.69, "share_of_its_oxygens_on_Hf": 0.62}, "Th": {"effective_coordination_number": 6.35, "oxygen_bond_angstrom": 2.37, "share_of_its_oxygens_on_Si": 0.36, "share_of_its_oxygens_on_Hf": 0.71}}, "Si_O_Si_bridges": 43, "oxygens_on_one_Si": 10, "O_O_bonds": 0}, "structure_from_the_learned_potentials": {"cell_angstrom": [10.5, 10.5, 28.0], "elements": "Si O Si Si Si O O Si O O Si O O O O O Si O Si O O O O Si O Si Si O O O O Si O O O Si Si Si O O O Si Si Si Si O Si O O O O O O Si O O Si O O O O O O O O O Si O O Si O O Hf Hf O O O O Hf O Hf O O O O O O O Hf O O O O Hf Hf O O O Hf Hf O O Hf Hf O O O Hf O O O O O O O Hf Hf O Hf O O O O O O O O Hf O Hf O Hf Hf O O Hf O Hf O Hf O Hf Hf O Li O O O Th Li O O Li O Li O Th Li Li", "tags": "000101000001100001110101011000110100001110110110101011000011010011101011212221211122111211212222122122212211221122212211112211121211211221221111111111111111111", "positions_angstrom": [[4.517, 4.554, 6.165], [3.075, 4.313, 6.858], [4.161, 9.939, 6.182], [6.847, 9.149, 13.824], [8.043, 7.101, 6.248], [4.273, 1.103, 10.2], [4.951, 3.144, 5.508], [3.866, 0.668, 8.663], [1.1, 3.578, 8.525], [8.564, 9.489, 8.613], [5.426, 1.963, 6.525], [7.587, 8.041, 10.591], [8.889, 2.044, 12.534], [9.339, 2.092, 8.253], [1.422, 2.11, 6.418], [8.844, 5.83, 5.651], [1.598, 0.598, 6.998], [5.292, 8.962, 13.647], [5.125, 2.21, 11.142], [7.273, 0.088, 13.191], [9.036, 8.365, 6.31], [6.675, 5.74, 11.743], [6.899, 2.22, 7.091], [10.383, 4.662, 14.28], [2.257, 0.732, 8.477], [7.756, 6.929, 11.776], [8.759, 9.099, 10.139], [7.51, 6.721, 7.745], [4.508, 1.939, 7.879], [8.569, 0.456, 6.356], [2.911, 8.364, 12.953], [0.068, 7.502, 11.615], [5.689, 4.797, 7.272], [3.442, 8.42, 15.491], [2.621, 10.382, 5.962], [6.006, 6.187, 8.044], [9.541, 4.578, 6.366], [8.461, 1.982, 6.872], [1.503, 6.817, 11.429], [5.497, 6.143, 9.542], [9.301, 6.428, 11.764], [9.264, 9.726, 7.146], [5.263, 5.406, 10.989], [3.012, 7.473, 11.549], [1.624, 3.633, 6.972], [0.931, 1.49, 12.257], [7.854, 0.979, 11.946], [5.227, 0.574, 5.71], [7.574, 7.815, 13.164], [0.638, 4.596, 6.107], [3.43, 8.382, 10.347], [5.017, 7.252, 7.323], [10.2, 8.394, 10.291], [3.745, 9.163, 14.096], [9.304, 4.631, 8.0], [4.519, 5.859, 5.174], [5.155, 7.275, 5.697], [0.322, 10.137, 7.191], [0.755, 6.05, 14.451], [1.996, 10.053, 17.288], [6.736, 7.377, 5.313], [8.862, 7.812, 17.128], [4.384, 8.617, 5.275], [4.37, 9.854, 7.821], [10.413, 8.45, 12.9], [9.979, 3.249, 10.478], [10.341, 2.637, 11.996], [8.979, 3.137, 5.85], [3.499, 0.267, 14.238], [10.008, 3.449, 8.885], [5.079, 3.804, 10.726], [8.858, 5.24, 14.428], [3.616, 2.888, 21.306], [1.629, 6.579, 18.652], [8.859, 1.477, 20.821], [3.618, 1.515, 22.78], [1.869, 4.006, 21.004], [7.182, 5.344, 18.708], [0.117, 2.891, 21.301], [3.449, 3.218, 15.216], [5.403, 1.184, 18.688], [8.995, 2.511, 17.145], [5.364, 1.477, 20.82], [3.614, 6.775, 22.751], [0.321, 3.625, 15.44], [0.075, 7.921, 19.156], [7.064, 2.584, 19.022], [1.871, 9.262, 20.992], [5.538, 6.478, 18.682], [6.535, 2.837, 14.853], [7.116, 4.336, 22.825], [0.079, 5.325, 19.035], [3.613, 4.333, 22.826], [0.119, 8.146, 21.272], [5.364, 5.484, 22.39], [8.865, 4.003, 21.009], [10.389, 9.485, 15.338], [3.622, 9.572, 22.81], [8.869, 0.221, 22.398], [0.119, 9.234, 17.364], [5.364, 4.003, 21.014], [0.118, 4.336, 22.819], [7.119, 8.142, 21.276], [4.803, 1.977, 14.645], [0.116, 6.775, 22.744], [5.362, 6.73, 20.798], [3.634, 2.633, 19.118], [8.892, 6.436, 18.657], [5.374, 9.26, 20.995], [1.868, 6.735, 20.794], [1.224, 7.499, 16.94], [5.169, 2.273, 16.96], [7.114, 1.518, 22.782], [0.12, 9.573, 22.81], [0.118, 1.517, 22.771], [8.846, 1.257, 18.725], [3.62, 8.143, 21.274], [7.114, 6.776, 22.753], [3.528, 3.563, 17.248], [3.55, 7.573, 18.923], [2.072, 4.946, 17.532], [7.079, 0.043, 18.971], [8.86, 6.732, 20.795], [7.123, 9.572, 22.816], [9.1, 5.12, 17.063], [4.944, 4.983, 17.467], [3.728, 0.006, 18.987], [1.868, 5.484, 22.383], [8.805, 10.374, 17.215], [7.114, 2.889, 21.307], [0.122, 0.122, 18.918], [7.146, 9.135, 17.46], [8.866, 5.483, 22.385], [0.185, 3.96, 12.856], [7.174, 7.859, 19.15], [5.371, 0.221, 22.399], [1.872, 1.479, 20.819], [0.161, 3.827, 17.512], [8.869, 9.26, 20.993], [1.872, 0.221, 22.396], [5.402, 10.254, 17.046], [1.917, 1.064, 18.746], [3.804, 9.058, 17.394], [5.546, 7.758, 17.196], [0.524, 10.14, 13.371], [4.03, 6.145, 11.717], [6.659, 1.697, 11.131], [1.788, 2.327, 17.192], [7.173, 3.809, 16.805], [4.282, 8.187, 8.877], [4.49, 2.105, 12.616], [0.096, 2.618, 19.191], [1.68, 2.403, 15.223], [7.462, 9.131, 15.297], [8.856, 0.176, 15.388], [8.645, 10.449, 10.995], [9.493, 7.425, 14.814], [2.154, 6.936, 15.349], [2.746, 1.165, 12.361]]}, "structure_after_r2SCAN": {"cell_angstrom": [10.5, 10.5, 28.0], "elements": "Si O Si Si Si O O Si O O Si O O O O O Si O Si O O O O Si O Si Si O O O O Si O O O Si Si Si O O O Si Si Si Si O Si O O O O O O Si O O Si O O O O O O O O O Si O O Si O O Hf Hf O O O O Hf O Hf O O O O O O O Hf O O O O Hf Hf O O O Hf Hf O O Hf Hf O O O Hf O O O O O O O Hf Hf O Hf O O O O O O O O Hf O Hf O Hf Hf O O Hf O Hf O Hf O Hf Hf O Li O O O Th Li O O Li O Li O Th Li Li", "tags": "000101000001100001110101011000110100001110110110101011000011010011101011212221211122111211212222122122212211221122212211112211121211211221221111111111111111111", "positions_angstrom": [[4.517, 4.554, 6.165], [3.075, 4.313, 6.858], [4.161, 9.939, 6.182], [6.724, 9.036, 13.785], [8.043, 7.101, 6.248], [4.245, 1.08, 10.196], [4.951, 3.144, 5.508], [3.866, 0.668, 8.663], [1.1, 3.578, 8.525], [8.564, 9.489, 8.613], [5.426, 1.963, 6.525], [7.536, 7.967, 10.527], [8.815, 1.949, 12.537], [9.339, 2.092, 8.253], [1.422, 2.11, 6.418], [8.844, 5.83, 5.651], [1.598, 0.598, 6.998], [5.188, 8.7, 13.633], [5.044, 2.199, 11.163], [7.076, 0.006, 13.159], [9.036, 8.365, 6.31], [6.623, 5.692, 11.729], [6.899, 2.22, 7.091], [10.278, 4.576, 14.218], [2.257, 0.732, 8.477], [7.72, 6.868, 11.729], [8.701, 9.054, 10.134], [7.51, 6.721, 7.745], [4.508, 1.939, 7.879], [8.569, 0.456, 6.356], [2.802, 8.303, 12.888], [0.019, 7.427, 11.581], [5.689, 4.797, 7.272], [3.241, 8.309, 15.451], [2.621, 10.382, 5.962], [6.006, 6.187, 8.044], [9.541, 4.578, 6.366], [8.461, 1.982, 6.872], [1.449, 6.752, 11.332], [5.474, 6.118, 9.528], [9.252, 6.348, 11.649], [9.264, 9.726, 7.146], [5.212, 5.377, 10.972], [2.944, 7.429, 11.491], [1.624, 3.633, 6.972], [0.836, 1.354, 12.211], [7.735, 0.917, 11.964], [5.227, 0.574, 5.71], [7.55, 7.776, 13.103], [0.638, 4.596, 6.107], [3.375, 8.356, 10.307], [5.017, 7.252, 7.323], [10.155, 8.388, 10.304], [3.651, 9.021, 14.065], [9.304, 4.631, 8.0], [4.519, 5.859, 5.174], [5.155, 7.275, 5.697], [0.322, 10.137, 7.191], [0.686, 5.925, 14.426], [1.762, 9.936, 17.279], [6.736, 7.377, 5.313], [8.628, 7.719, 17.099], [4.384, 8.617, 5.275], [4.37, 9.854, 7.821], [10.364, 8.313, 12.904], [9.936, 3.196, 10.469], [10.27, 2.527, 11.974], [8.979, 3.137, 5.85], [3.498, 0.135, 14.199], [10.008, 3.449, 8.885], [5.01, 3.781, 10.709], [8.78, 5.218, 14.273], [3.358, 2.765, 21.276], [1.374, 6.471, 18.609], [8.601, 1.354, 20.79], [3.36, 1.392, 22.75], [1.611, 3.883, 20.973], [6.932, 5.247, 18.673], [-0.141, 2.768, 21.271], [3.213, 3.117, 15.183], [5.161, 1.069, 18.662], [8.741, 2.42, 17.135], [5.106, 1.354, 20.79], [3.356, 6.652, 22.721], [0.091, 3.533, 15.414], [-0.172, 7.816, 19.122], [6.804, 2.474, 19.002], [1.613, 9.139, 20.962], [5.28, 6.378, 18.653], [6.341, 2.765, 14.851], [6.858, 4.213, 22.794], [-0.175, 5.22, 18.987], [3.355, 4.21, 22.796], [-0.139, 8.023, 21.242], [5.106, 5.361, 22.36], [8.607, 3.88, 20.979], [10.188, 9.427, 15.321], [3.364, 9.449, 22.78], [8.611, 0.098, 22.368], [-0.122, 9.15, 17.364], [5.106, 3.88, 20.984], [-0.14, 4.213, 22.788], [6.861, 8.019, 21.246], [4.623, 1.908, 14.654], [-0.142, 6.652, 22.714], [5.104, 6.608, 20.768], [3.378, 2.512, 19.083], [8.642, 6.337, 18.618], [5.116, 9.137, 20.965], [1.61, 6.612, 20.764], [0.946, 7.374, 16.884], [4.922, 2.166, 16.92], [6.856, 1.395, 22.751], [-0.138, 9.45, 22.78], [-0.14, 1.394, 22.741], [8.604, 1.155, 18.704], [3.362, 8.02, 21.243], [6.856, 6.653, 22.722], [3.268, 3.452, 17.212], [3.298, 7.46, 18.88], [1.833, 4.842, 17.504], [6.833, -0.07, 18.942], [8.602, 6.609, 20.764], [6.865, 9.45, 22.785], [8.843, 5.04, 17.0], [4.683, 4.871, 17.467], [3.499, -0.115, 18.956], [1.61, 5.361, 22.352], [8.572, 10.279, 17.202], [6.856, 2.766, 21.277], [-0.118, 0.021, 18.907], [6.916, 9.028, 17.426], [8.608, 5.36, 22.354], [0.151, 3.837, 12.833], [6.926, 7.752, 19.117], [5.113, 0.098, 22.369], [1.614, 1.356, 20.788], [-0.097, 3.727, 17.473], [8.611, 9.138, 20.962], [1.614, 0.098, 22.366], [5.172, 10.149, 17.006], [1.681, 0.96, 18.719], [3.578, 8.96, 17.367], [5.319, 7.645, 17.16], [0.375, 10.041, 13.381], [3.973, 6.118, 11.677], [6.58, 1.698, 11.158], [1.538, 2.214, 17.156], [6.911, 3.714, 16.835], [4.256, 8.166, 8.863], [4.357, 2.082, 12.606], [-0.147, 2.513, 19.161], [1.451, 2.326, 15.201], [7.291, 9.05, 15.272], [8.658, 0.063, 15.386], [8.507, 10.383, 11.005], [9.427, 7.326, 14.828], [2.036, 6.762, 15.39], [2.664, 1.052, 12.333]]}, "run_times": ["melt and quench of 2 cells with the learned potential PET-MAD, 64 runs (159 atoms): 2,558 to 6,768 s each on 4 vCPUs (AMD EPYC, Intel Xeon).", "r²SCAN relaxation, 128 runs (159 atoms): 116 to 1,027 s each on 16 vCPUs (AMD EPYC, Intel Xeon).", "HSE06 single point, 4 runs (159 atoms): 545 to 753 s each on 16 vCPUs (Intel Xeon)."]}